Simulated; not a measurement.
{"formula": "V2CoRh5", "space_group": "Pbam", "property": "electric field gradients and quadrupole couplings", "method": {"name": "r²SCAN", "program": "dft", "known_error": "In our tests on 74 crystals, none a known magnet or with a U, 83 quadrupole couplings lay typically 10% from the measured ones, but small ones can be far off, and in four salts with nearly degenerate d orbitals Fe's Mössbauer splittings were mostly 1.6 to 3 times too large."}, "notes": ["The gradients are for atoms at rest. Vzz is the tensor's principal value of largest size. A coupling is the size of eQVzz/h, for the isotope's tabulated quadrupole moment Q (Stone, IAEA, INDC(NDS)-0833, 2021). A site's number counts its element's sites in the structure's order.", "The remaining notes are on the crystal's structure and ground state.", "r²SCAN puts the magnetic metals Cr, Fe and Co too low in energy beside many of their compounds, so one that has been made can seem unstable, most of all where that element is among its competing phases.", "r²SCAN can give a metal moments that are too large, or that the real one lacks, and can choose the wrong order."], "caution": "Some of these results are doubtful; see the notes after them.", "values": {"sites": {"V": {"Vzz_1e21_V_per_m2": -0.42, "asymmetry": 0.22, "isotope": "51V", "quadrupole_coupling_size_MHz": 0.534, "highest_NQR_line_MHz": 0.114}, "Co": {"Vzz_1e21_V_per_m2": -3.16, "asymmetry": 0.22, "isotope": "59Co", "quadrupole_coupling_size_MHz": 32.1, "highest_NQR_line_MHz": 6.85}, "Rh1": {"Vzz_1e21_V_per_m2": 3.33, "asymmetry": 0.89}, "Rh2": {"Vzz_1e21_V_per_m2": -3.47, "asymmetry": 0.81}, "Rh3": {"Vzz_1e21_V_per_m2": -3.57, "asymmetry": 0.27}}}, "structure": {"cell": {"a": 5.291, "b": 10.557, "c": 3.753}, "sites": [["V", "4g", 0.2515, 0.123, 0], ["Co", "2b", 0, 0, 0.5], ["Rh", "2d", 0, 0.5, 0.5], ["Rh", "4g", 0.2332, 0.8804, 0], ["Rh", "4h", 0.0167, 0.2474, 0.5]], "relaxed_in": "r²SCAN", "starting_structure": "a calculated one from the Alexandria database"}, "ground_state": {"method": "r²SCAN", "program": "dft", "energy_above_hull_meV_per_atom": 23, "magnetic_order": "antiferromagnetic"}, "notes_on_the_results": {"notes": ["At V, a coarser mesh of k-points changes the gradient by 7%.", "By Löwdin's projections, V's d orbitals hold 3.80 electrons, and dxy + dx²−y² − (dxz + dyz)/2 − dz² is −0.01, with z along the axis of Vzz. These counts move charge from anions to cations, so they compare only between sites with like neighbours, and to about 0.03 electron. A positive imbalance makes Vzz more positive, but uneven p orbitals, which aren't counted, often outweigh it.", "At Co, Rh1, Rh2 and Rh3, a coarser mesh of k-points may change the gradient by up to a quarter, or by 0.04 × 10²¹ V/m² where it is small.", "The gradients are those of the magnetic state, whose order, uneven filling of the orbitals or slight distortion can give a site a gradient or an asymmetry that the structure's symmetry forbids. Where it makes a site's atoms differ, the largest is given. Vzz runs from −0.42 to −0.40 at V, from −3.47 to −3.14 at Rh2 and from −3.57 to −3.34 at Rh3. An NQR line leaves out the hyperfine field of that order, which would split it.", "Where the asymmetry is near 1, Vzz's sign and axis say little."]}, "run_times": {"this_property": ["r²SCAN single point with electric field gradients, 2 runs (32 atoms, spin-polarised): 1.7 min (126 k-points) and 6.4 min (264 k-points) on 16 vCPUs.", "r²SCAN single point (32 atoms, 224 k-points, spin-polarised): 3.4 min on 16 vCPUs (AMD EPYC).", "Together these used 3.1 vCPU-hours."]}}